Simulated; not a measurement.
{"formula": "Zn2BeO3", "space_group": "Imm2", "property": "self-trapping of a carrier as a small polaron", "of": {"carrier": "electron"}, "method": {"name": "r²SCAN supercell at one k-point, searched from several distortions in PBEsol, with the carrier's self-interaction avoided by taking its energy from an orbital of the distorted, neutral cell and its forces from a run with a twentieth of it", "program": "VASP 6.6.1, with our DFT code for the permittivities", "known_error": "In 34 cases in oxides and halides, of which only three were free holes, it agreed with measurement on whether a carrier traps itself."}, "notes": ["A starting distortion around a single atom was calculated for Zn, and for no other element.", "The remaining notes are on the crystal's structure and ground state.", "The gap of an oxide of Zn, Cd, In or tetravalent Sn in r²SCAN is often half the real one."], "values": {"trapping_energy_eV": 0.0}, "structure": {"cell": {"a": 2.985, "b": 9.104, "c": 4.371}, "sites": [["Zn", "4d", 0, 0.3382, 0], ["Be", "2a", 0, 0, 0.0028], ["O", "2b", 0, 0.5, 0.298], ["O", "4d", 0, 0.1483, 0.2114]], "relaxed_in": "r²SCAN", "starting_structure": "a calculated one from the Alexandria database"}, "ground_state": {"method": "r²SCAN", "program": "our DFT code", "energy_above_hull_meV_per_atom": 64, "magnetic_order": "none"}, "notes_on_the_results": {"notes": ["The supercell has 96 atoms, and its images lie 10.6 Å apart. In that cell, at one mean-value k-point, away from Γ, VASP relaxed two starting distortions with PBEsol, in which none bound the electron, and then the likeliest of them with r²SCAN. In r²SCAN, at that k-point, the undistorted cell's lowest empty orbital is 56% on O and 39% on Zn, counting only what lies within spheres about the atoms, which would miss much of it if it is s-like.", "No self-trapped electron was found. From the likeliest starting structure it spread too far to count as localised in both functionals, even when the forces that it exerts on the atoms were artificially increased. So the trapping energy is given as 0. A large polaron, wider than the cell, isn't ruled out."]}, "run_times": {"this_property": ["Our DFT code, r²SCAN single point (6 atoms, 144 k-points): 5 s on 4 vCPUs (Intel Xeon 6975P-C).", "Our DFT code, r²SCAN DFPT Γ-point phonons, permittivity and Born charges with their ground state (6 atoms, 243 k-points, further k-points of its own for the field's response): 36 s on 4 vCPUs (Intel Xeon 6975P-C)."]}}